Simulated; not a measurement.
{"formula": "PtAs2", "space_group": "Pa-3", "property": "the elastic constants, and the bulk, shear and Young's moduli", "method": {"name": "small strains, starting from the crystal as relaxed in PBE", "program": "our DFT code", "run_in": "PBE", "as_run": ["Our DFT code strained the relaxed crystal, in PBE."], "in_general": "The cell is strained slightly along each independent direction, its atoms are relaxed, and the elastic constants are read from the stresses, in the ground state's own method and magnetic order. The moduli are Hill's means for a dense polycrystal at 0 K. They say how a perfect crystal gives at first, and nothing of when it yields or breaks. Our DFT code, VASP or ABINIT gives the forces and stresses, and our own scripts fit the constants to them. Outside our DFT code they also relax the atoms, and they correct VASP's stress for its cutoff."}, "notes": ["Our DFT code strained the relaxed crystal, in PBE."], "structure": {"cell": {"a": 6.058}, "sites": [["Pt", "4a", 0, 0, 0], ["As", "8c", 0.3834, 0.3834, 0.3834]], "relaxed_in": "PBE", "starting_structure": "a measured one from the Crystallography Open Database"}, "values": {"bulk_modulus_in_GPa": 136, "shear_modulus_in_GPa": 84, "Young's_modulus_in_GPa": 209}, "notes_on_the_results": {"notes": ["Elastic constants in GPa (atoms relaxed under strains of about 1%): C₁₁ = 291, C₁₂ = 59.0, C₄₄ = 67.6.", "A polycrystal, by Hill's mean: bulk modulus 136 GPa, shear modulus 84.0 GPa, Young's modulus 209 GPa, Poisson's ratio 0.24."]}, "run_times": {"this_calculation": ["Our DFT code, PBE relaxation in a fixed cell for the elastic constants, 2 runs (12 atoms, 11×11×11 k-mesh, 4 steps): 1.8 to 2.1 min each on 16 vCPUs (Intel Xeon)."]}}